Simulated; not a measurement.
{"series": "on α-cristobalite SiO₂(101) with 4.9 single silanols per nm²: first VCl₄ binds at O–H and loses Cl as HCl; and in this step HY replaces the grafted group's Cl with Y, releasing HCl", "what_changes": "the molecule HY", "about": "These values are gathered from the members' own records, and the series may have further members that aren't given here. A pair of members is compared in the methods that have both. The methods disagree on it if two put it in opposite orders, each by more than any stated margin, and it's otherwise too close to tell if one is within that margin. Signs are counted likewise. A percentage is null where the mean size is within the margin. Agreement between methods doesn't show that they're right.", "quantities": [{"quantity": "the barrier from the lowest earlier minimum on the surface to the saddle, in eV", "methods_and_checks": ["Plane-wave PAW DFT on slabs in the DFT code, with no zero-point terms. A learned potential proposed the structures, r²SCAN+rVV10 converged them, and any other method is a single point on those. This sort of step missed our check against measurements. Against 4 measured apparent activation energies, of silanes with silica's OH and of water with Al–CH₃, with zero-point terms added, r²SCAN+rVV10 was off by 0.27 eV on average (31% of their mean size), and too low in 2. On the same structures the error was 0.26 eV (30%) in HSE06-D3(BJ), 0.28 eV (33%) in rev-vdW-DF2, 0.48 eV (56%) in RPBE. Of 5 differences over 0.3 eV between those cases, r²SCAN+rVV10 had the right sign in 3, and was off by 0.45 eV (55%) on average. One reference was measured in supercritical CO₂, and one is our slope through two measured rates. No barrier of a metal precursor, or on a nitride, was checked. As a rough test of energies, one molecule's ligand exchanges in r²SCAN+rVV10 released this share of a whole cycle's measured heat, which includes the film's condensation: 72% for Al₂O₃. RPBE has no dispersion term, so can put a state that dispersion binds, as it does a large adsorbed molecule, far too high. The methods' agreement is therefore also counted without it. A value “on a cluster” is a hybrid's on the slab, corrected to the named method on a cluster that is cut from it, and so isn't independent of that hybrid's."], "members": [{"member": "H₂O", "r²SCAN+rVV10": 0.78, "CCSD(T) on a cluster": 0.88, "HSE06-D3(BJ)": 0.79, "rev-vdW-DF2": 0.67, "RPBE": 0.64, "ωB97M-V on a cluster": 0.88}, {"member": "NH₃", "note": "Its own record lists a doubt.", "r²SCAN+rVV10": 1.69, "CCSD(T) on a cluster": 1.87, "HSE06-D3(BJ)": 1.77, "rev-vdW-DF2": 1.66, "RPBE": 1.8, "ωB97M-V on a cluster": 1.85}], "agreement": {"margin": 0.03, "all methods but CCSD(T) on a cluster and RPBE and ωB97M-V on a cluster": {"on_each_member's_sign": {"agree": 2, "disagree": 0}, "on_each_pair's_order": {"agree": 1, "disagree": 0}}, "all methods": {"on_each_member's_sign": {"agree": 2, "disagree": 0}, "on_each_pair's_order": {"agree": 1, "disagree": 0}}, "HSE06-D3(BJ) against r²SCAN+rVV10": {"on_each_member's_sign": {"agree": 2, "disagree": 0}, "on_each_pair's_order": {"agree": 1, "disagree": 0}, "mean_difference": 0.045, "mean_absolute_difference_as_percent_of_the_mean_size": 3.6, "mean_absolute_difference_in_changes_between_members_as_percent_of_their_mean_size": 7.7}, "rev-vdW-DF2 against r²SCAN+rVV10": {"on_each_member's_sign": {"agree": 2, "disagree": 0}, "on_each_pair's_order": {"agree": 1, "disagree": 0}, "mean_difference": -0.07, "mean_absolute_difference_as_percent_of_the_mean_size": 5.7, "mean_absolute_difference_in_changes_between_members_as_percent_of_their_mean_size": 8.8}, "CCSD(T) on a cluster against r²SCAN+rVV10": {"on_each_member's_sign": {"agree": 2, "disagree": 0}, "on_each_pair's_order": {"agree": 1, "disagree": 0}, "mean_difference": 0.14, "mean_absolute_difference_as_percent_of_the_mean_size": 11.3, "mean_absolute_difference_in_changes_between_members_as_percent_of_their_mean_size": 8.8}, "RPBE against r²SCAN+rVV10": {"on_each_member's_sign": {"agree": 2, "disagree": 0}, "on_each_pair's_order": {"agree": 1, "disagree": 0}, "mean_difference": -0.015, "mean_absolute_difference_as_percent_of_the_mean_size": 10.1, "mean_absolute_difference_in_changes_between_members_as_percent_of_their_mean_size": 27.5}, "ωB97M-V on a cluster against r²SCAN+rVV10": {"on_each_member's_sign": {"agree": 2, "disagree": 0}, "on_each_pair's_order": {"agree": 1, "disagree": 0}, "mean_difference": 0.13, "mean_absolute_difference_as_percent_of_the_mean_size": 10.5, "mean_absolute_difference_in_changes_between_members_as_percent_of_their_mean_size": 6.6}}}, {"quantity": "the largest rise on the whole way from the reactants to the products, any desorption included, in eV", "methods_and_checks": ["Plane-wave PAW DFT on slabs in the DFT code, with no zero-point terms. A learned potential proposed the structures, r²SCAN+rVV10 converged them, and any other method is a single point on those. This sort of step missed our check against measurements. Against 4 measured apparent activation energies, of silanes with silica's OH and of water with Al–CH₃, with zero-point terms added, r²SCAN+rVV10 was off by 0.27 eV on average (31% of their mean size), and too low in 2. On the same structures the error was 0.26 eV (30%) in HSE06-D3(BJ), 0.28 eV (33%) in rev-vdW-DF2, 0.48 eV (56%) in RPBE. Of 5 differences over 0.3 eV between those cases, r²SCAN+rVV10 had the right sign in 3, and was off by 0.45 eV (55%) on average. One reference was measured in supercritical CO₂, and one is our slope through two measured rates. No barrier of a metal precursor, or on a nitride, was checked. As a rough test of energies, one molecule's ligand exchanges in r²SCAN+rVV10 released this share of a whole cycle's measured heat, which includes the film's condensation: 72% for Al₂O₃. RPBE has no dispersion term, so can put a state that dispersion binds, as it does a large adsorbed molecule, far too high. The methods' agreement is therefore also counted without it. A value “on a cluster” is a hybrid's on the slab, corrected to the named method on a cluster that is cut from it, and so isn't independent of that hybrid's."], "members": [{"member": "H₂O", "r²SCAN+rVV10": 1.18, "CCSD(T) on a cluster": 1.13, "HSE06-D3(BJ)": 1.13, "rev-vdW-DF2": 1.0, "RPBE": 0.64, "ωB97M-V on a cluster": 1.14}, {"member": "NH₃", "note": "Its own record lists a doubt.", "r²SCAN+rVV10": 1.93, "CCSD(T) on a cluster": 1.87, "HSE06-D3(BJ)": 1.86, "rev-vdW-DF2": 1.78, "RPBE": 1.8, "ωB97M-V on a cluster": 1.85}], "agreement": {"margin": 0.03, "all methods but CCSD(T) on a cluster and RPBE and ωB97M-V on a cluster": {"on_each_member's_sign": {"agree": 2, "disagree": 0}, "on_each_pair's_order": {"agree": 1, "disagree": 0}}, "all methods": {"on_each_member's_sign": {"agree": 2, "disagree": 0}, "on_each_pair's_order": {"agree": 1, "disagree": 0}}, "HSE06-D3(BJ) against r²SCAN+rVV10": {"on_each_member's_sign": {"agree": 2, "disagree": 0}, "on_each_pair's_order": {"agree": 1, "disagree": 0}, "mean_difference": -0.06, "mean_absolute_difference_as_percent_of_the_mean_size": 3.9, "mean_absolute_difference_in_changes_between_members_as_percent_of_their_mean_size": 2.7}, "rev-vdW-DF2 against r²SCAN+rVV10": {"on_each_member's_sign": {"agree": 2, "disagree": 0}, "on_each_pair's_order": {"agree": 1, "disagree": 0}, "mean_difference": -0.165, "mean_absolute_difference_as_percent_of_the_mean_size": 10.6, "mean_absolute_difference_in_changes_between_members_as_percent_of_their_mean_size": 4.0}, "CCSD(T) on a cluster against r²SCAN+rVV10": {"on_each_member's_sign": {"agree": 2, "disagree": 0}, "on_each_pair's_order": {"agree": 1, "disagree": 0}, "mean_difference": -0.055, "mean_absolute_difference_as_percent_of_the_mean_size": 3.5, "mean_absolute_difference_in_changes_between_members_as_percent_of_their_mean_size": 1.3}, "RPBE against r²SCAN+rVV10": {"on_each_member's_sign": {"agree": 2, "disagree": 0}, "on_each_pair's_order": {"agree": 1, "disagree": 0}, "mean_difference": -0.335, "mean_absolute_difference_as_percent_of_the_mean_size": 21.5, "mean_absolute_difference_in_changes_between_members_as_percent_of_their_mean_size": 54.7}, "ωB97M-V on a cluster against r²SCAN+rVV10": {"on_each_member's_sign": {"agree": 2, "disagree": 0}, "on_each_pair's_order": {"agree": 1, "disagree": 0}, "mean_difference": -0.06, "mean_absolute_difference_as_percent_of_the_mean_size": 3.9, "mean_absolute_difference_in_changes_between_members_as_percent_of_their_mean_size": 5.3}}}, {"quantity": "the saddle's energy from the gas, in eV", "methods_and_checks": ["Plane-wave PAW DFT on slabs in the DFT code, with no zero-point terms. A learned potential proposed the structures, r²SCAN+rVV10 converged them, and any other method is a single point on those. This sort of step missed our check against measurements. Against 4 measured apparent activation energies, of silanes with silica's OH and of water with Al–CH₃, with zero-point terms added, r²SCAN+rVV10 was off by 0.27 eV on average (31% of their mean size), and too low in 2. On the same structures the error was 0.26 eV (30%) in HSE06-D3(BJ), 0.28 eV (33%) in rev-vdW-DF2, 0.48 eV (56%) in RPBE. Of 5 differences over 0.3 eV between those cases, r²SCAN+rVV10 had the right sign in 3, and was off by 0.45 eV (55%) on average. One reference was measured in supercritical CO₂, and one is our slope through two measured rates. No barrier of a metal precursor, or on a nitride, was checked. As a rough test of energies, one molecule's ligand exchanges in r²SCAN+rVV10 released this share of a whole cycle's measured heat, which includes the film's condensation: 72% for Al₂O₃. RPBE has no dispersion term, so can put a state that dispersion binds, as it does a large adsorbed molecule, far too high. The methods' agreement is therefore also counted without it. A value “on a cluster” is a hybrid's on the slab, corrected to the named method on a cluster that is cut from it, and so isn't independent of that hybrid's."], "members": [{"member": "H₂O", "r²SCAN+rVV10": -0.29, "CCSD(T) on a cluster": -0.13, "HSE06-D3(BJ)": -0.25, "rev-vdW-DF2": -0.29, "RPBE": -0.01, "ωB97M-V on a cluster": -0.15}, {"member": "NH₃", "note": "Its own record lists a doubt.", "r²SCAN+rVV10": 0.38, "CCSD(T) on a cluster": 0.54, "HSE06-D3(BJ)": 0.4, "rev-vdW-DF2": 0.4, "RPBE": 0.77, "ωB97M-V on a cluster": 0.53}], "agreement": {"margin": 0.03, "all methods but CCSD(T) on a cluster and RPBE and ωB97M-V on a cluster": {"on_each_member's_sign": {"agree": 2, "disagree": 0}, "on_each_pair's_order": {"agree": 1, "disagree": 0}}, "all methods": {"on_each_member's_sign": {"agree": 1, "disagree": 0, "too_close_to_tell": 1}, "on_each_pair's_order": {"agree": 1, "disagree": 0}}, "HSE06-D3(BJ) against r²SCAN+rVV10": {"on_each_member's_sign": {"agree": 2, "disagree": 0}, "on_each_pair's_order": {"agree": 1, "disagree": 0}, "mean_difference": 0.03, "mean_absolute_difference_as_percent_of_the_mean_size": 9.0, "mean_absolute_difference_in_changes_between_members_as_percent_of_their_mean_size": 3.0}, "rev-vdW-DF2 against r²SCAN+rVV10": {"on_each_member's_sign": {"agree": 2, "disagree": 0}, "on_each_pair's_order": {"agree": 1, "disagree": 0}, "mean_difference": 0.01, "mean_absolute_difference_as_percent_of_the_mean_size": 3.0, "mean_absolute_difference_in_changes_between_members_as_percent_of_their_mean_size": 3.0}, "CCSD(T) on a cluster against r²SCAN+rVV10": {"on_each_member's_sign": {"agree": 2, "disagree": 0}, "on_each_pair's_order": {"agree": 1, "disagree": 0}, "mean_difference": 0.16, "mean_absolute_difference_as_percent_of_the_mean_size": 47.8, "mean_absolute_difference_in_changes_between_members_as_percent_of_their_mean_size": 0.0}, "RPBE against r²SCAN+rVV10": {"on_each_member's_sign": {"agree": 1, "disagree": 0, "too_close_to_tell": 1}, "on_each_pair's_order": {"agree": 1, "disagree": 0}, "mean_difference": 0.335, "mean_absolute_difference_as_percent_of_the_mean_size": 100.0, "mean_absolute_difference_in_changes_between_members_as_percent_of_their_mean_size": 16.4}, "ωB97M-V on a cluster against r²SCAN+rVV10": {"on_each_member's_sign": {"agree": 2, "disagree": 0}, "on_each_pair's_order": {"agree": 1, "disagree": 0}, "mean_difference": 0.145, "mean_absolute_difference_as_percent_of_the_mean_size": 43.3, "mean_absolute_difference_in_changes_between_members_as_percent_of_their_mean_size": 1.5}}}, {"quantity": "the adsorption energy, in eV", "methods_and_checks": ["Plane-wave PAW DFT on slabs in the DFT code, with no zero-point terms. A learned potential proposed the structures, r²SCAN+rVV10 converged them, and any other method is a single point on those. This sort of step missed our check against measurements. Against 4 measured apparent activation energies, of silanes with silica's OH and of water with Al–CH₃, with zero-point terms added, r²SCAN+rVV10 was off by 0.27 eV on average (31% of their mean size), and too low in 2. On the same structures the error was 0.26 eV (30%) in HSE06-D3(BJ), 0.28 eV (33%) in rev-vdW-DF2, 0.48 eV (56%) in RPBE. Of 5 differences over 0.3 eV between those cases, r²SCAN+rVV10 had the right sign in 3, and was off by 0.45 eV (55%) on average. One reference was measured in supercritical CO₂, and one is our slope through two measured rates. No barrier of a metal precursor, or on a nitride, was checked. As a rough test of energies, one molecule's ligand exchanges in r²SCAN+rVV10 released this share of a whole cycle's measured heat, which includes the film's condensation: 72% for Al₂O₃. RPBE has no dispersion term, so can put a state that dispersion binds, as it does a large adsorbed molecule, far too high. The methods' agreement is therefore also counted without it. A value “on a cluster” is a hybrid's on the slab, corrected to the named method on a cluster that is cut from it, and so isn't independent of that hybrid's."], "members": [{"member": "H₂O", "note": "In its adsorbed state a bond of the surface's own has already changed.", "r²SCAN+rVV10": -1.06, "CCSD(T) on a cluster": -1.01, "HSE06-D3(BJ)": -1.04, "rev-vdW-DF2": -0.96, "RPBE": -0.65, "ωB97M-V on a cluster": -1.03}, {"member": "NH₃", "note": "Its own record lists a doubt. In its adsorbed state a bond of the surface's own has already changed.", "r²SCAN+rVV10": -1.31, "CCSD(T) on a cluster": -1.32, "HSE06-D3(BJ)": -1.37, "rev-vdW-DF2": -1.26, "RPBE": -1.03, "ωB97M-V on a cluster": -1.32}], "agreement": {"margin": 0.03, "all methods but CCSD(T) on a cluster and RPBE and ωB97M-V on a cluster": {"on_each_member's_sign": {"agree": 2, "disagree": 0}, "on_each_pair's_order": {"agree": 1, "disagree": 0}}, "all methods": {"on_each_member's_sign": {"agree": 2, "disagree": 0}, "on_each_pair's_order": {"agree": 1, "disagree": 0}}, "HSE06-D3(BJ) against r²SCAN+rVV10": {"on_each_member's_sign": {"agree": 2, "disagree": 0}, "on_each_pair's_order": {"agree": 1, "disagree": 0}, "mean_difference": -0.02, "mean_absolute_difference_as_percent_of_the_mean_size": 3.4, "mean_absolute_difference_in_changes_between_members_as_percent_of_their_mean_size": 32.0}, "rev-vdW-DF2 against r²SCAN+rVV10": {"on_each_member's_sign": {"agree": 2, "disagree": 0}, "on_each_pair's_order": {"agree": 1, "disagree": 0}, "mean_difference": 0.075, "mean_absolute_difference_as_percent_of_the_mean_size": 6.3, "mean_absolute_difference_in_changes_between_members_as_percent_of_their_mean_size": 20.0}, "CCSD(T) on a cluster against r²SCAN+rVV10": {"on_each_member's_sign": {"agree": 2, "disagree": 0}, "on_each_pair's_order": {"agree": 1, "disagree": 0}, "mean_difference": 0.02, "mean_absolute_difference_as_percent_of_the_mean_size": 2.5, "mean_absolute_difference_in_changes_between_members_as_percent_of_their_mean_size": 24.0}, "RPBE against r²SCAN+rVV10": {"on_each_member's_sign": {"agree": 2, "disagree": 0}, "on_each_pair's_order": {"agree": 1, "disagree": 0}, "mean_difference": 0.345, "mean_absolute_difference_as_percent_of_the_mean_size": 29.1, "mean_absolute_difference_in_changes_between_members_as_percent_of_their_mean_size": 52.0}, "ωB97M-V on a cluster against r²SCAN+rVV10": {"on_each_member's_sign": {"agree": 2, "disagree": 0}, "on_each_pair's_order": {"agree": 1, "disagree": 0}, "mean_difference": 0.01, "mean_absolute_difference_as_percent_of_the_mean_size": 1.7, "mean_absolute_difference_in_changes_between_members_as_percent_of_their_mean_size": 16.0}}}, {"quantity": "the reaction energy, in eV", "methods_and_checks": ["Plane-wave PAW DFT on slabs in the DFT code, with no zero-point terms. A learned potential proposed the structures, r²SCAN+rVV10 converged them, and any other method is a single point on those. This sort of step missed our check against measurements. Against 4 measured apparent activation energies, of silanes with silica's OH and of water with Al–CH₃, with zero-point terms added, r²SCAN+rVV10 was off by 0.27 eV on average (31% of their mean size), and too low in 2. On the same structures the error was 0.26 eV (30%) in HSE06-D3(BJ), 0.28 eV (33%) in rev-vdW-DF2, 0.48 eV (56%) in RPBE. Of 5 differences over 0.3 eV between those cases, r²SCAN+rVV10 had the right sign in 3, and was off by 0.45 eV (55%) on average. One reference was measured in supercritical CO₂, and one is our slope through two measured rates. No barrier of a metal precursor, or on a nitride, was checked. As a rough test of energies, one molecule's ligand exchanges in r²SCAN+rVV10 released this share of a whole cycle's measured heat, which includes the film's condensation: 72% for Al₂O₃. RPBE has no dispersion term, so can put a state that dispersion binds, as it does a large adsorbed molecule, far too high. The methods' agreement is therefore also counted without it. A value “on a cluster” is a hybrid's on the slab, corrected to the named method on a cluster that is cut from it, and so isn't independent of that hybrid's."], "members": [{"member": "H₂O", "r²SCAN+rVV10": 0.01, "HSE06-D3(BJ)": -0.01, "rev-vdW-DF2": -0.04, "RPBE": -0.26}, {"member": "NH₃", "note": "Its own record lists a doubt.", "r²SCAN+rVV10": 0.37, "HSE06-D3(BJ)": 0.28, "rev-vdW-DF2": 0.29, "RPBE": 0.08}], "agreement": {"margin": 0.03, "all methods but RPBE": {"on_each_member's_sign": {"agree": 1, "disagree": 0, "too_close_to_tell": 1}, "on_each_pair's_order": {"agree": 1, "disagree": 0}}, "all methods": {"on_each_member's_sign": {"agree": 1, "disagree": 0, "too_close_to_tell": 1}, "on_each_pair's_order": {"agree": 1, "disagree": 0}}, "HSE06-D3(BJ) against r²SCAN+rVV10": {"on_each_member's_sign": {"agree": 1, "disagree": 0, "too_close_to_tell": 1}, "on_each_pair's_order": {"agree": 1, "disagree": 0}, "mean_difference": -0.055, "mean_absolute_difference_as_percent_of_the_mean_size": 28.9, "mean_absolute_difference_in_changes_between_members_as_percent_of_their_mean_size": 19.4}, "rev-vdW-DF2 against r²SCAN+rVV10": {"on_each_member's_sign": {"agree": 1, "disagree": 0, "too_close_to_tell": 1}, "on_each_pair's_order": {"agree": 1, "disagree": 0}, "mean_difference": -0.065, "mean_absolute_difference_as_percent_of_the_mean_size": 34.2, "mean_absolute_difference_in_changes_between_members_as_percent_of_their_mean_size": 8.3}, "RPBE against r²SCAN+rVV10": {"on_each_member's_sign": {"agree": 1, "disagree": 0, "too_close_to_tell": 1}, "on_each_pair's_order": {"agree": 1, "disagree": 0}, "mean_difference": -0.28, "mean_absolute_difference_as_percent_of_the_mean_size": 147.4, "mean_absolute_difference_in_changes_between_members_as_percent_of_their_mean_size": 5.6}}}]}